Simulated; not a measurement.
{"formula": "Y2Rh4GaGe3", "space_group": "P-4m2", "property": "plasma frequency and Fermi velocity", "method": {"name": "r²SCAN", "program": "The DFT code and BoltzTraP2 26.3.1", "known_error": "In our tests on 28 metals, its plasma frequencies missed the measured ones by 13% in the median and were mostly too high, most of all in the magnets Fe and FeSn, at 1.7 and 2.6 times the measured."}, "notes": ["BoltzTraP2 interpolated the bands from 288 irreducible k-points. The sums over the Fermi surface are at 300 K, without spin–orbit coupling. The plasma frequency is Drude's, unscreened. All electrons are taken to have one mean free path λ, which isn't calculated. Correlations that make electrons heavier are left out."], "structure": {"cell": {"a": 4.164, "c": 10.101}, "sites": [["Y", "2g", 0, 0.5, 0.2532], ["Rh", "1a", 0, 0, 0], ["Rh", "1b", 0.5, 0.5, 0], ["Rh", "2g", 0, 0.5, 0.6328], ["Ga", "1c", 0.5, 0.5, 0.5], ["Ge", "1d", 0, 0, 0.5], ["Ge", "2g", 0, 0.5, 0.8697]], "relaxed_in": "r²SCAN", "starting_structure": "a calculated one from the Alexandria database"}, "values": {"plasma_frequency_eV": 4.06, "rms_fermi_velocity_1e5_m_per_s": 4.08, "resistivity_times_mean_free_path_1e-16_ohm_m2": 13.5, "lowest_plasma_frequency_eV": 2.84, "highest_plasma_frequency_eV": 4.54, "resistivity_times_mean_free_path_along_best_axis_1e-16_ohm_m2": 11.1, "resistivity_times_mean_free_path_along_worst_axis_1e-16_ohm_m2": 23.8}, "ground_state": {"method": "r²SCAN", "program": "dft", "energy_above_hull_meV_per_atom": 24, "magnetic_order": "none"}, "notes_on_the_results": {"notes": ["The plasma frequency is 4.54 eV in the ab plane and 2.84 along c, with a root mean square of 4.06. On their own k-mesh, these sums have 0.66 states per eV and atom at the Fermi level.", "The resistivity times λ is 11.1 × 10⁻¹⁶ Ω m² in the ab plane and 23.8 along c, with a harmonic mean of 13.5."]}, "run_times": {"this_property": ["r²SCAN single point with band energies (10 atoms, 256 k-points, bands at 50 k-points): 27 s on 4 vCPUs (AMD EPYC).", "r²SCAN single point with band energies, 4 runs (10 atoms, 256 k-points): from 13 s (bands at 126 k-points) to 24 s (bands at 320 k-points) on 16 vCPUs (AMD EPYC), summing to 69 s.", "BoltzTraP2, band interpolation and Boltzmann transport, 3 runs (10 atoms, 7 bands): from 5 s (288 irreducible k-points) to 6 s (126 irreducible k-points) on 4 vCPUs (AMD EPYC), summing to 17 s.", "Together these used 21 vCPU-minutes."]}}